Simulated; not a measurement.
{"formula": "K3PS4", "space_group": "Pnma", "property": "Bader charges", "method": {"name": "r²SCAN+rVV10, with Bader's analysis of the density", "program": "our DFT code", "known_error": "In our tests on over 100 crystals, our DFT code's and VASP's mean charges of an element differed by 0.01 e in the median, and by about 0.3 e at most, in perchlorates, where our DFT code's match a calculation with all the electrons."}, "notes": ["A Bader charge is not an oxidation state: in a salt it's usually smaller, and in an alloy it also counts how the atoms share the space.", "Our own script averages the atoms' charges, and gives any maximum of the density on a bond between two like atoms of a non-metal or metalloid to those atoms.", "The remaining notes are on the crystal's structure and ground state.", "The gap in r²SCAN+rVV10 is typically 20 to 30% too narrow, by our tests."], "caution": "The crystal's structure or ground state is in some doubt; see the notes after the results.", "values": {"mean_charges_e": {"K": 0.83, "P": 1.59, "S": -1.02}, "mean_basin_volumes_Å3": {"K": 21.3, "P": 10.2, "S": 34.1}}, "structure": {"cell": {"a": 8.944, "b": 10.445, "c": 9.019}, "sites": [["K", "4c", 0.1468, 0.25, 0.0866], ["K", "8d", 0.0478, 0.5422, 0.2969], ["P", "4c", 0.2206, 0.25, 0.5205], ["S", "4c", 0.0122, 0.25, 0.4231], ["S", "4c", 0.1995, 0.25, 0.7464], ["S", "8d", 0.1677, 0.5879, 0.9579]], "relaxed_in": "r²SCAN+rVV10", "starting_structure": "a measured one from the Crystallography Open Database"}, "ground_state": {"method": "r²SCAN+rVV10", "program": "our DFT code", "energy_above_hull_meV_per_atom": 0, "magnetic_order": "none"}, "notes_on_the_results": {"notes": ["The remaining notes are on the crystal's structure and ground state.", "Learned potentials relaxed some other structures of this formula and put them higher, and DFT didn't calculate them, so one may still be lower."]}, "run_times": {"this_property": ["Our DFT code, r²SCAN+rVV10 single point with Bader charges (32 atoms, 54 k-points): 23 s on 16 vCPUs (AMD EPYC)."]}}